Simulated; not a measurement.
{"formula": "LiBiPd2O4", "space_group": "P4/nmm", "property": "refractive index and optical absorption", "method": {"name": "r²SCAN by independent particles, moved to HSE06's gap, without excitons, local fields, phonons or spin–orbit coupling", "program": "dft", "known_error": "In our tests on 54 crystals with direct gaps over 1.2 eV, it missed the refractive index measured below the gap by 3% on average, while Abbe numbers were about a quarter too high, and absorption near the edge was often only half the measured."}, "notes": ["If p, d or f levels of Bi form a band edge, spin–orbit coupling mixes them, which can brighten a weak or forbidden transition, though not one that parity forbids, and can shrink the spread between polarisations.", "The onsets share the error of HSE06's gap. We have no test on such crystals, and in our tests on nine compounds of Pd, Pt or Ir without moments, none an oxide, fluoride or chloride, HSE06 missed the measured gap by 0.3 eV on average, either way."], "caution": "The crystal's structure or ground state is in some doubt; see the notes after the results.", "structure": {"origin_choice": 2, "cell": {"a": 6.906, "c": 4.364}, "sites": [["Li", "2a", 0.75, 0.25, 0], ["Bi", "2c", 0.25, 0.25, -0.0103], ["Pd", "4e", 0, 0, 0.5], ["O", "8i", 0.25, 0.5239, 0.2622]], "relaxed_in": "r²SCAN", "starting_structure": "a measured one from the Crystallography Open Database"}, "values": {"refractive_index_at_long_wavelengths": 2.7, "electronic_permittivity": 7.29, "refractive_index_at_589_nm": 3.01, "refractive_index_at_589_nm_by_polarisation": {"across c": 3.1, "along c": 2.81}, "birefringence_at_long_wavelengths": 0.183, "birefringence_at_589_nm": 0.287, "abbe_number": null, "onset_of_direct_absorption_at_1_per_μm_eV": 2.25, "onset_above_band_gap_eV": 0.58, "onset_of_direct_absorption_at_10_per_μm_eV": 2.9, "direct_absorption_at_589_nm_per_μm": 0, "efficiency_of_an_ideal_solar_cell_0.5_μm_thick_by_direct_absorption_percent": 11.8}, "ground_state": {"method": "r²SCAN", "program": "dft", "energy_above_hull_meV_per_atom": 0, "magnetic_order": "none"}, "notes_on_the_results": {"notes": ["Every transition is moved up by 1.04 eV, which makes the least direct gap 2.19 eV, as in HSE06. The band gap in HSE06 is 1.67 eV, and without phonons nothing is absorbed between the two.", "The transition across r²SCAN's least direct gap, at A, is weak: its Kane energy 2|p|²/m is 0.16 eV, as a mean over polarisations (0.24 across c and 0.00 along c). Several states lie at each end, and the Kane energy is summed over those at one end. The first transition at that point whose mean Kane energy is 1 eV or more lies 0.61 eV higher.", "Some polarisation reaches 1 per μm at 2.22 eV, and at 2.52 eV all of them do, a spread of 0.30 eV. By axis, it is first reached at 2.22 eV across c and 2.52 eV along c.", "Up to 9 eV, the mean ε₂, smoothed, has peaks of 8.0 at 3.7 eV, 11 at 4.7 eV and 11 at 6.0 eV.", "The mean index rises by 0.2995 from 656 to 486 nm, for an Abbe number of 6.7, which doesn't count, since the crystal absorbs at or near those wavelengths.", "Sunlight (AM1.5G) offers 23.5 mA/cm² above the band gap of 1.67 eV, of which a film 500 nm thick on a mirror, with no reflection at its front, absorbs 9.5 by direct transitions. With only the radiative loss of a perfect absorber with that gap, a film's efficiency would be 11.8%. With so indirect a gap a real film also absorbs with a phonon's help, as silicon does, and could be far more efficient.", "The remaining notes are on the crystal's structure and ground state.", "In our tests on compounds of Rh, Ir, Pd, Pt or Au with oxygen or a halogen, so narrow a gap in r²SCAN was typically 45 to 65% narrower than HSE06's, which may itself be too wide."]}, "run_times": {"this_property": ["HSE06 single point (16 atoms, 64 k-points): 19 s on 16 vCPUs (AMD EPYC).", "r²SCAN single point with independent-particle optics, 2 runs (16 atoms, 144 k-points): 35 s (1 k-point for the optics, 41 empty bands) and 8.8 min (67 empty bands) on 4 vCPUs (Intel Xeon).", "Together these used 43 vCPU-minutes."]}}